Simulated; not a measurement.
{"formula": "Bi2NiGaO6", "space_group": "R3", "property": "relaxed structure and formation energy", "method": {"name": "r²SCAN", "program": "dft", "known_error": "On oxides and halides in our tests, it missed measured formation enthalpies by 0.07 eV per atom and volumes by 1% on average. Its competing phases and elements may have used any of our builds. Put on one zero, their energies agreed within 0.13 meV per atom in nine of ten, but about one magnetic run in fifty ended in another state."}, "notes": ["A learned potential took the relaxation's first steps, and DFT finished it. No distortion of lower symmetry was looked for, except any that an order of spins or orbitals brings, so the crystal may be unstable against one.", "The values with spin–orbit coupling rest on a further run, with no atom moved and the spins started along c. All the others leave it out. In our tests on four compounds of Pb, formation energies lay 0.12 eV per atom below measured enthalpies on average without the coupling, and 0.03 below with it.", "The hull is built from a list of measured and predicted phases of these elements, in the same method. Most of those were relaxed by a learned potential and then loosely by DFT, which in a few left the potential's cell as it was.", "In our tests the cohesive energies of 22 transition metals missed by 0.4 eV per atom on average, and a compound carries its elements' errors in proportion.", "Without spin–orbit coupling, which lowers free atoms of Tl, Pb, Bi and Po, the cohesive energy is too high.", "A label such as Bi1 counts that element's sites, in the structure's order.", "Our list of phases has no other structure of this formula, so none was compared.", "Its gap is called direct or indirect in the zone of the magnetic cell, which is twice as large as the crystal's primitive cell and folds its bands.", "r²SCAN can choose the wrong magnetic order, or give one to a crystal that really has none."], "caution": "Some of these results are doubtful; see the notes after them.", "values": {"formation_energy_eV_per_atom": -1.347, "energy_above_hull_meV_per_atom": 93, "cohesive_energy_eV_per_atom": 4.26, "band_gap_eV": 0.15, "gap_is_direct": false, "least_direct_gap_eV": 0.28, "density_g_per_cm3": 8.83, "volume_Å3_per_atom": 12.08, "magnetic_order": "antiferromagnetic", "kind_of_order_is_decided_in_this_method": false, "net_moment_μB_per_formula_unit": 0.0, "formation_energy_with_spin_orbit_eV_per_atom": -1.252, "band_gap_with_spin_orbit_eV": 0.12, "dimensions_of_bonding": 3, "is_polar": true, "nearest_neighbours_Å": {"Ga–O": 1.93, "Ni–O": 2.01, "Bi–O": 2.27}, "neighbours": {"Bi1": "6 O (3 at 2.27 and 3 at 2.35 Å)", "Bi2": "6 O (3 at 2.33 and 3 at 2.42 Å)", "Ni": "6 O (3 at 2.01 and 3 at 2.09 Å) [NiO₆ octahedron, angles 81 to 99°]", "Ga": "6 O (3 at 1.93 and 3 at 2.07 Å) [GaO₆ octahedron, angles 81 to 100°]", "O1": "1 Ni at 2.01 Å, 1 Ga at 2.07 Å (Ni–O–Ga 149°) and 2 Bi at 2.33 and 2.35 Å", "O2": "1 Ga at 1.93 Å, 1 Ni at 2.09 Å and 2 Bi at 2.27 and 2.42 Å"}, "shortest_distances_of_other_pairs_Å": {"Bi–Ni": 3.02, "Bi–Ga": 3.11, "Bi–Bi": 3.88, "Ni–Ga": 3.91}, "lowest_mixture_of_other_formulas": [{"formula": "Bi2Ga4O9", "space_group": "Pbam", "share_of_atoms": 0.375, "formation_energy_eV_per_atom": -1.841, "structure_is_from": "the Materials Project"}, {"formula": "Ni3O4", "space_group": "Fd-3m", "share_of_atoms": 0.233, "formation_energy_eV_per_atom": -1.127, "structure_is_by_analogy": true}, {"formula": "Bi2O3", "space_group": "P2_1/c", "share_of_atoms": 0.208, "formation_energy_eV_per_atom": -1.284, "structure_is_from": "the Materials Project"}, {"formula": "Bi4O7", "space_group": "P-1", "share_of_atoms": 0.183, "formation_energy_eV_per_atom": -1.197, "structure_is_from": "the Materials Project"}], "energy_above_that_mixture_meV_per_atom": 93}, "structure": {"cell": {"a": 5.503, "c": 13.821}, "sites": [["Bi", "3a", 0, 0, 0], ["Bi", "3a", 0, 0, 0.4949], ["Ni", "3a", 0, 0, 0.2182], ["Ga", "3a", 0, 0, 0.7198], ["O", "9b", 0.0888, 0.7317, 0.2872], ["O", "9b", 0.1003, 0.3481, 0.7852]], "relaxed_in": "r²SCAN", "before_relaxation": {"source": "a calculated one from the Alexandria database", "space_group": "R3", "cell": {"a": 5.564, "c": 14.234}, "sites": [["Bi", "3a", 0, 0, 0], ["Bi", "3a", 0, 0, 0.4936], ["Ni", "3a", 0, 0, 0.2145], ["Ga", "3a", 0, 0, 0.7155], ["O", "9b", 0.0771, 0.7166, 0.2837], ["O", "9b", 0.0911, 0.3464, 0.7801]]}}, "notes_on_the_results": {"notes": ["Through its 6 O, Bi1 shares a face with 1 Ni, edges with 3 Ga, and corners with 6 Bi (Bi–O–Bi 112 to 116°) and 3 Ni. Through its 6 O, Bi2 shares a face with 1 Ga, edges with 3 Ni, and corners with 6 Bi (Bi–O–Bi 112 to 116°) and 3 Ga. Through its 6 O, Ni shares a face with 1 Bi, edges with 3 Bi, and corners with 3 Bi and 6 Ga. Through its 6 O, Ga shares a face with 1 Bi, edges with 3 Bi, and corners with 3 Bi and 6 Ni.", "The formation energy is relative to rhombohedral Bi, ferromagnetic fcc Ni, α-Ga and O₂ molecules.", "The magnetic order is undecided, since the states that were compared may fill their orbitals differently.", "In its magnetic order, a distortion shifts atoms by up to 0.01 Å, which is averaged out in the structure that is given.", "Spin–orbit coupling changes the gap by at most a third, and on average narrows the direct gaps by under a third of the least one, so the bands are taken not to be inverted by it.", "Without a U, the gap in r²SCAN of a compound with moments on an open d shell can be several times too narrow."]}, "run_times": {"relaxation_and_ground_state": ["The learned potential PET-OMat, first guess at the structure, which DFT may not use (10 atoms): 10 s on 4 vCPUs (AMD EPYC).", "r²SCAN single point, 4 runs (10 atoms): from 12 s (4×4×4 k-mesh, spin-polarised) to 22 s (6×6×6 k-mesh, spin-polarised, light settings) on 4 vCPUs (Intel Xeon), summing to 64 s.", "r²SCAN single point, 8 runs (spin-polarised): from 7 s to 24 s (both of those: 20 atoms, 108 k-points, light settings) on 16 vCPUs, summing to 1.8 min.", "r²SCAN relaxation, 3 runs: from 9 s (10 atoms, 7×7×7 k-mesh, 7 steps) to 33 s (20 atoms, 96 k-points, spin-polarised, 6 steps) on 16 vCPUs (AMD EPYC), summing to 59 s.", "r²SCAN single point with band energies, 3 runs (20 atoms, spin-polarised): from 17 s (60 k-points, bands at 15 k-points) to 2.6 min (168 k-points, bands at 286 k-points) on 16 vCPUs, summing to 3.5 min.", "r²SCAN+SOC single point with band energies, 2 runs (20 atoms, 60 k-points): 27 s (bands at 15 k-points) and 98 s (with a search for the band edges over many further k-points) on 16 vCPUs.", "Together these used 2.3 vCPU-hours."]}}